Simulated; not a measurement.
{"formula": "Ca3La2Au2", "space_group": "C2/m", "property": "plasma frequency and Fermi velocity", "method": {"name": "r²SCAN", "program": "The DFT code and BoltzTraP2 26.3.1", "known_error": "In our tests on 28 metals, its plasma frequencies missed the measured ones by 13% in the median and were mostly too high, most of all in the magnets Fe and FeSn, at 1.7 and 2.6 times the measured."}, "notes": ["BoltzTraP2 interpolated the bands from 1009 irreducible k-points. The sums over the Fermi surface are at 300 K, without spin–orbit coupling. The plasma frequency is Drude's, unscreened. All electrons are taken to have one mean free path λ, which isn't calculated. Correlations that make electrons heavier are left out.", "These are the figures of the magnetic order that is given, and can change much with that order."], "caution": "The crystal's structure or ground state is in some doubt; see the notes after the results.", "structure": {"cell": {"a": 13.154, "b": 3.94, "c": 9.73, "beta": 116.48}, "sites": [["Ca", "2a", 0, 0, 0], ["Ca", "4i", 0.1181, 0, 0.4334], ["La", "4i", 0.3257, 0, 0.1785], ["Au", "4i", 0.3295, 0, 0.7651]], "relaxed_in": "r²SCAN", "starting_structure": "a calculated one from the Alexandria database"}, "values": {"plasma_frequency_eV": 1.8, "rms_fermi_velocity_1e5_m_per_s": 2.38, "resistivity_times_mean_free_path_1e-16_ohm_m2": 40.0, "lowest_plasma_frequency_eV": 1.48, "highest_plasma_frequency_eV": 2.27, "resistivity_times_mean_free_path_along_best_axis_1e-16_ohm_m2": 26.8, "resistivity_times_mean_free_path_along_worst_axis_1e-16_ohm_m2": 56.7}, "ground_state": {"method": "r²SCAN", "program": "dft", "energy_above_hull_meV_per_atom": 47, "magnetic_order": "antiferromagnetic"}, "notes_on_the_results": {"notes": ["The plasma frequency is 2.27 eV along b, 1.55 at 2° from the normal to the bc plane and 1.48 at 2° from c, with a root mean square of 1.80. On their own k-mesh, these sums have 0.70 states per eV and atom at the Fermi level.", "The resistivity times λ is 26.8 × 10⁻¹⁶ Ω m² along b, 49.7 at 2° from [101] and 56.7 at 17° from [10−1], with a harmonic mean of 40.0.", "The remaining notes are on the crystal's structure and ground state.", "Only some starts reach its moments, and DFT often gives such a metal moments that the real one lacks, so this one's may not be real."]}, "run_times": {"this_property": ["r²SCAN single point with band energies, 8 runs (14 atoms, 225 k-points, spin-polarised): from 87 s (bands at 60 k-points) to 3.2 min (bands at 320 k-points) on 16 vCPUs (AMD EPYC), summing to 20 min.", "BoltzTraP2, band interpolation and Boltzmann transport, 4 runs (14 atoms, 22 bands): from 4 s (60 irreducible k-points) to 9 s (1,009 irreducible k-points) on 4 vCPUs (AMD EPYC), summing to 23 s.", "Together these used 5.5 vCPU-hours."]}}